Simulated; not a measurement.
{"fragment": "H", "formula": "H", "covered_by": "I*, 6 in the cell, or 6.0 a nm²", "face": "Rh(111)", "about": "Part of a network of reactions for the thermal atomic layer deposition of Rh on itself. The slab was cut from the crystal at rev-vdW-DF2's lattice (a = 3.811 Å), and is 6.6 Å thick, with its lowest 50% of atoms held. In rev-vdW-DF2's tests of this slab with Cl, CO and an adatom, a finer k-mesh than the energies' moved an energy of adsorption by up to 0.01 eV (0.6%), a wider cell (where the site was the same) by 0.04 eV (2.1%), and more held layers by 0.06 eV (3.0%), where the percentages are of those energies' mean size. The clean slab has no moment in rev-vdW-DF2, but r²SCAN+rVV10 has a magnetic state that is 3 meV an atom lower, which isn't used.", "method": "Plane-wave PAW DFT in our DFT code. rev-vdW-DF2 made the structures and vibrations, from starts that learned potentials proposed, and r²SCAN+rVV10, optB88-vdW and RPBE are single points on those structures. optB88-vdW is close kin to rev-vdW-DF2, so their agreement shows little. RPBE has no dispersion, so it binds large fragments too weakly, to the slab and to each other. A star marks what is adsorbed. Energies are electronic, with no zero-point energy unless they say so. PET-MAD ran with D3 dispersion. The slab is Rh64, with its lowest 32 atoms held, in a cell of 1.01 nm² by 22.5 Å, with a dipole correction. Its k-mesh is 2×2 shifted for structures and 3×3 shifted for energies, which are extrapolated from a Gaussian smearing of 0.2 eV. Each energy had a search for lower electronic states. rev-vdW-DF2's also tested for a magnet, and the other methods have spin only where it found one. In a bond or a structure the slab's atoms are marked (s) and the layer's (l), and z is from the slab's highest atom under the layer alone. Atoms count as bonded within 1.22 times the sum of their covalent radii plus 0.1 Å, and hollows of different stacking aren't told apart. Wavenumbers are with the slab held still, so by the reduced mass the stretch of a bond to one of its atoms is too low, by up to about half where that atom is much the lighter. The layer is held still too, so the stretch of a heavy atom's bond to one of its light atoms can be several times too low. The layer's copies are spectators, and whatever the equation names is added to them. Every structure has that same count, which stay whole on the slab but are arranged anew, and its energy is taken against the layer alone, as its own search arranged it, which needn't be the lowest way. What is added can squeeze the spectators into the rest of a small cell, which can cost more than on a wide face at this coverage. Only a metal atom that is added, bare or in a complex, may bond to spectators, and not if one of its ligands is their like. Any other bond to one counts as another species, and so as another step. Whether such a layer would form, or last at a process's temperature, isn't tested here.", "the_layer_alone_in_rev-vdW-DF2": {"copies_by_their_bonds": {"I to 3 Rh": 4, "I to 1 Rh": 1, "I to 2 Rh": 1}}, "known_errors": ["Against 9 binding energies of H, O and small molecules on Ru, Rh and Ir, derived from measurements, the mean absolute error was 0.33 eV (29% of the mean size) in rev-vdW-DF2, 0.49 (43%) in r²SCAN+rVV10, 0.33 (29%) in optB88-vdW and 0.29 (25%) in RPBE. In rev-vdW-DF2, all of them were too strong. RPBE's error is mostly that of NH₃ and two alkanes, which it binds too weakly or not at all. In rev-vdW-DF2, 7 differences between them of over 0.2 eV (0.61 on average) were 25% off, and 100% had the right sign. So rev-vdW-DF2 missed our pass mark (0.2 eV and 25%, with differences under 50% off and 85% right in sign). Trends between faces are barely tested. No measured case had a halogen, a precursor or a large ligand, or was on Mo or a compound.", "That check is of clean faces. Among spectators only two values were checked, water's binding among O on Ru and CO's barrier to burning among O on Rh (with 0.44 of a layer, against the measured 0.5), and the mean absolute error was 0.18 eV (20% of the mean size) in rev-vdW-DF2, 0.33 (37%) in r²SCAN+rVV10, 0.18 (21%) in optB88-vdW and 0.27 (30%) in RPBE. These are too few for a pass.", "A lower arrangement may exist. A fragment that is no step's reactant has seldom had such a start.", "Of 161 random states and tops on covered faces, a search twice as long from another seed found one lower by over 0.1 eV for 29 (18%), by 1.12 eV at most, and only a higher one for 25. It found one for 1 of the 2 that had none.", "In 14 random cases with no spin in the narrower cells, VASP's r²SCAN+rVV10 gave the saddles' heights over their two ends within 0.008 eV of this program's on average (1.0% of their mean size), and 0.04 eV at worst."], "search": "The learned potential PET-MAD relaxed 56 starts, and then 32 changes to the lowest. Another learned potential relaxed the lowest again. DFT relaxed 3 of the proposed structures.", "reaction": "0.5 H2(g) → H*", "its_energy_eV": {"covered": {"rev-vdW-DF2": -0.31, "r²SCAN+rVV10": -0.41, "optB88-vdW": -0.25, "RPBE": -0.14, "range": "0.27 eV, 97% of their mean size (0.16 eV without RPBE)", "signs": "agree"}, "clean": {"rev-vdW-DF2": -0.52, "r²SCAN+rVV10": -0.64, "optB88-vdW": -0.46, "RPBE": -0.37}}, "rise_from_the_clean_face_eV": {"rev-vdW-DF2": 0.21, "r²SCAN+rVV10": 0.22, "optB88-vdW": 0.21, "RPBE": 0.24, "range": "0.03 eV, 14% of their mean size (0.01 eV without RPBE)", "signs": "agree"}, "in_rev-vdW-DF2": {"bonded": "H to 3 Rh", "bonded_on_the_clean_face": "H to 3 Rh", "bonds_to_the_slab_Å": {"H1–Rh(s)": [1.81, 1.82, 1.87]}, "bader_charge_e": -0.14, "work_function_eV": {"the_layer_alone": 4.68, "with_it": 4.69}, "wavenumbers_cm-1": "716 876 1165", "to_the_nearest_spectators_Å": ["H1–I(l) 3.17", "H1–I(l) 3.43", "H1–I(l) 3.66"], "structure_Å": "H1 0.00 0.00 0.88; Rh(s) -0.03 -1.53 -0.10; Rh(s) -1.39 0.84 -0.04; Rh(s) 1.32 0.82 -0.04; I(l) -2.92 0.11 2.11; I(l) 2.82 1.50 2.12; I(l) -0.42 3.19 2.61"}, "run_times": ["a search for a fragment's layers with the learned potential PET-MAD (74 atoms): 710 s on 16 vCPUs (AMD EPYC).", "anneals by molecular dynamics, and relaxations with a learned potential, and not DFT (70 atoms): 115 s on one shared H100.", "relaxations with a learned potential, and not DFT, 2 runs (70 to 71 atoms): 1 to 2 s each on one shared H100.", "rev-vdW-DF2 relaxation of a slab in our DFT code, 7 runs (70 to 71 atoms): 47 to 115 s each on 16 vCPUs (AMD EPYC).", "rev-vdW-DF2 single point on a slab in our DFT code, with a search for lower electronic states, 3 runs (70 to 71 atoms): 24 to 408 s each on 16 vCPUs (AMD EPYC).", "a search for a fragment's poses with the learned potential PET-MAD (65 atoms): 43 s on 16 vCPUs (AMD EPYC).", "a search for a fragment's poses among spectators with the learned potential PET-MAD (71 atoms): 181 s on 16 vCPUs (AMD EPYC).", "r²SCAN+rVV10 single point on a slab in our DFT code, with a search for lower electronic states, 2 runs (70 to 71 atoms): 101 to 211 s each on 16 vCPUs (AMD EPYC).", "optB88-vdW single point on a slab in our DFT code, with a search for lower electronic states, 2 runs (70 to 71 atoms): 30 to 57 s each on 16 vCPUs (AMD EPYC).", "RPBE single point on a slab in our DFT code, with a search for lower electronic states, 2 runs (70 to 71 atoms): 32 to 45 s each on 16 vCPUs (AMD EPYC).", "rev-vdW-DF2 force constants of an adsorbate by finite differences in our DFT code (71 atoms): 107 s on 16 vCPUs (AMD EPYC)."]}